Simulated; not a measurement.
{"formula": "SrLaSi2", "space_group": "Cmcm", "property": "electric field gradients and quadrupole couplings", "method": {"name": "r²SCAN", "program": "dft", "known_error": "These runs use the DFT code's usual PAW data, as the ground state did."}, "notes": ["The gradients are for atoms at rest. Vzz is the tensor's principal value of largest size. A coupling is the size of eQVzz/h, for the isotope's tabulated quadrupole moment Q (Stone, IAEA, INDC(NDS)-0833, 2021).", "The gradients are those of the magnetic state, whose order, uneven filling of the orbitals or slight distortion can give a site a gradient or an asymmetry that the structure's symmetry forbids. Where it makes a site's atoms differ, the largest is given. An NQR line leaves out the hyperfine field of that order, which would split it.", "The remaining notes are on the crystal's structure and ground state.", "r²SCAN can give a metal moments that are too large, or that the real one lacks, and can choose the wrong order."], "caution": "Some of these results are doubtful; see the notes after them.", "structure": {"cell": {"a": 4.622, "b": 14.135, "c": 6.697}, "sites": [["Sr", "4c", 0, 0.2238, 0.25], ["La", "4c", 0, 0.9503, 0.25], ["Si", "8f", 0, 0.4184, 0.5674]], "relaxed_in": "r²SCAN", "starting_structure": "a guess, made by putting other elements into another crystal's structure, and relaxing or resizing it with learned potentials"}, "values": {"sites": {"Sr": {"Vzz_1e21_V_per_m2": -2.13, "asymmetry": 0.06, "isotope": "87Sr", "quadrupole_coupling_size_MHz": 15.7, "highest_NQR_line_MHz": 2.62}, "La": {"Vzz_1e21_V_per_m2": 11.7, "asymmetry": 0.17, "Vzz_axis": "along b", "isotope": "139La", "quadrupole_coupling_size_MHz": 58.5, "highest_NQR_line_MHz": 12.5}, "Si": {"Vzz_1e21_V_per_m2": 2.98, "asymmetry": 0.89}}}, "ground_state": {"method": "r²SCAN", "program": "dft", "energy_above_hull_meV_per_atom": 0, "magnetic_order": "antiferromagnetic"}, "notes_on_the_results": {"notes": ["At Sr and Si, a coarser mesh of k-points may change the gradient by up to a quarter, or by 0.04 × 10²¹ V/m² where it is small.", "Where the asymmetry is near 1, Vzz's sign and axis say little."]}, "run_times": {"this_property": ["r²SCAN single point with electric field gradients (16 atoms, 448 k-points, spin-polarised): 1.9 min on 16 vCPUs (Intel Xeon).", "r²SCAN single point with electric field gradients on a coarser k-mesh as a check (16 atoms, 200 k-points, spin-polarised): 62 s on 16 vCPUs (Intel Xeon).", "Together these used 46 vCPU-minutes."]}}